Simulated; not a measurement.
{"material": "Mo₀.₂₅W₀.₇₅Te₂ on PtTeS", "family": "stacked monolayers of transition-metal dichalcogenides", "design": {"first": "PtTeS", "second": "Mo0.25W0.75Te2"}, "what": "The band offsets of one monolayer on another. The barrier for an electron is the second sheet's conduction edge less the first's, and for a hole the first's valence edge less the second's. Where a sheet's two faces are of different elements, the one named last faces the other sheet. A polar sheet's free structure may be given either way up. No sheet's stability was tested. Structures are Cartesian, in Å.", "method": "Each free sheet is relaxed in r²SCAN+rVV10 within its structure type, after a rough relaxation in PBEsol. Its band edges against the vacuum are HSE06's, with r²SCAN's shift by spin–orbit coupling. A slightly strained common cell, relaxed in r²SCAN+rVV10, adds the dipole that joining makes. It stands for a twisted or incommensurate stack, on which the spacing and binding depend. The sheets' mixing of states and screening of each other are left out, as are excitons, and an alloy is one ordered cell. All is in VASP, without spin polarisation.", "check_against_measurements": {"summary": "Five measured barriers for electrons, all between dichalcogenides of Mo, W or Pt, were missed by 0.07 eV on average, and the difference between two that share a sheet by 0.13 eV, against 0.29 for predicting no change. Three are differences of excitons' energies that neglect their binding, so are probably too small (Baranowski 2017, Catanzaro 2023, Zhao 2024), one is converted from a valence offset (Li 2021, with Goryca 2019's gaps), and the only one from tunnelling spectra was missed by 0.26 eV (Zhang 2025). No polar sheet, no sheet of Zr, Hf or Pd, and no gap or binding energy was checked.", "properties": {"barrier for electrons": {"bar": "missed, with only five measured junctions and four independent changes, where it asks for six of each (their error in a change was 0.13 eV, against 0.29 for predicting none)", "least_change_taken_as_resolved": "0.3 eV"}}, "failed": {"barrier for holes": "an error in a change of 1.12 eV, against a bar of 0.35 and 1.07 for predicting no change, mostly through three doubtful measurements among nine"}}, "warnings": ["The telluride alloy is in its prismatic form. Grown crystals with over about 8% of W are distorted semimetals instead (Rhodes et al., arXiv:1610.02480)."], "caution": "Some of these results are doubtful; see the notes after them.", "first": {"name": "PtTeS", "formula": "PtTeS", "structure_type": "octahedra, like CdI₂", "edges_against_the_facing_vacuum_eV": {"r2SCAN": {"valence": -6.576, "conduction": -5.498}, "HSE06": {"valence": -6.78, "conduction": -5.339}, "HSE06_with_spin_orbit_shift": {"valence": -6.597, "conduction": -5.367}}, "edges_in_this_cell's_zone": ["Γ", "K"], "gap_eV": 1.23, "least_direct_gap_eV": 1.786, "vacuum_rise_from_far_to_facing_side_eV": 1.621, "before_relaxing": {"symbols": ["S", "Pt", "Te"], "cell": [[3.4463, 0.0, 0.0], [-1.72315, 2.984583, 0.0], [0.0, 0.0, 17.243592]], "positions": [[-0.0, 1.989722, 7.0], [0.0, 0.0, 8.359818], [1.72315, 0.994861, 10.243592]]}, "relaxed": {"symbols": ["S", "Pt", "Te"], "cell": [[3.755893, 0.0, 0.0], [-1.877947, 3.252699, 0.0], [0.0, 0.0, 16.6527]], "positions": [[-0.0, 2.168466, 7.0], [-0.0, 0.0, 8.208981], [1.877947, 1.084233, 9.6527]]}}, "second": {"name": "Mo0.25W0.75Te2", "formula": "MoW3Te8", "structure_type": "trigonal prisms, with the metals ordered in a 2×2 cell", "edges_against_the_facing_vacuum_eV": {"r2SCAN": {"valence": -4.885, "conduction": -3.723}, "HSE06": {"valence": -5.062, "conduction": -3.582}, "HSE06_with_spin_orbit_shift": {"valence": -4.825, "conduction": -3.601}}, "edges_in_this_cell's_zone": ["K", "K"], "gap_eV": 1.223, "least_direct_gap_eV": 1.223, "vacuum_rise_from_far_to_facing_side_eV": -0.0, "before_relaxing": {"symbols": ["Te", "Mo", "Te", "Te", "W", "Te", "Te", "W", "Te", "Te", "W", "Te"], "cell": [[7.1788, 0.0, 0.0], [-3.5894, 6.217023, 0.0], [0.0, 0.0, 17.58497]], "positions": [[0.0, 2.072341, 7.0], [0.0, 0.0, 8.792485], [0.0, 2.072341, 10.58497], [-1.7947, 5.180853, 7.0], [-1.7947, 3.108512, 8.792485], [-1.7947, 5.180853, 10.58497], [3.5894, 2.072341, 7.0], [3.5894, 0.0, 8.792485], [3.5894, 2.072341, 10.58497], [1.7947, 5.180853, 7.0], [1.7947, 3.108512, 8.792485], [1.7947, 5.180853, 10.58497]]}, "relaxed": {"symbols": ["Te", "Mo", "Te", "Te", "W", "Te", "Te", "W", "Te", "Te", "W", "Te"], "cell": [[7.085691, 0.0, 0.0], [-3.542846, 6.136389, 0.0], [0.0, 0.0, 17.596653]], "positions": [[-0.0, 2.044153, 7.0], [-0.0, 0.0, 8.798326], [-0.0, 2.044153, 10.596653], [-1.772557, 5.114312, 7.0], [-1.767593, 3.070406, 8.798326], [-1.772557, 5.114312, 10.596653], [3.542846, 2.045463, 7.002985], [-0.0, 6.131966, 8.798326], [3.542846, 2.045463, 10.593668], [1.772557, 5.114312, 7.0], [1.767593, 3.070406, 8.798326], [1.772557, 5.114312, 10.596653]]}}, "alignment": "type III by the free sheets, with the conduction edge of PtTeS 0.54 eV below the valence edge of Mo₀.₂₅W₀.₇₅Te₂. The dipole would part those edges by 0.10 eV, but it includes electrons that cross between the sheets, which can't open a gap", "barriers_from_first_into_second_eV": {"electron": 1.124, "hole": -1.13}, "stack": {"principal_strains": [[0.0235, 0.0235], [-0.022, -0.022]], "spacing_A": 3.453, "rigid_binding_meV_per_A2": 18.11, "rise_of_second_sheet_by_the_dipole_eV": -0.642, "before_relaxing": {"symbols": ["S", "Pt", "Te", "S", "Pt", "Te", "S", "Pt", "Te", "S", "Pt", "Te", "S", "Pt", "Te", "S", "Pt", "Te", "S", "Pt", "Te", "S", "Pt", "Te", "S", "Pt", "Te", "S", "Pt", "Te", "S", "Pt", "Te", "S", "Pt", "Te", "S", "Pt", "Te", "Te", "Mo", "Te", "Te", "W", "Te", "Te", "W", "Te", "Te", "W", "Te", "Te", "Mo", "Te", "Te", "W", "Te", "Te", "W", "Te", "Te", "W", "Te", "Te", "Mo", "Te", "Te", "W", "Te", "Te", "W", "Te", "Te", "W", "Te", "Te", "Mo", "Te", "Te", "W", "Te", "Te", "W", "Te", "Te", "W", "Te"], "cell": [[13.860297, 0.0, 0.0], [-6.930149, 12.003368, 0.0], [0.0, 0.0, 23.741353]], "positions": [[-1.599266, 9.541138, 9.6527], [-3.198531, 11.080032, 8.443719], [-3.731619, 8.925581, 7.0], [2.132353, 8.617802, 9.6527], [0.533088, 10.156696, 8.443719], [-1e-06, 8.002245, 7.0], [5.863971, 7.694466, 9.6527], [4.264706, 9.23336, 8.443719], [3.731618, 7.078909, 7.0], [9.59559, 6.77113, 9.6527], [7.996325, 8.310024, 8.443719], [7.463236, 6.155573, 7.0], [-0.533089, 5.847794, 9.6527], [-2.132354, 7.386688, 8.443719], [-2.665443, 5.232237, 7.0], [3.19853, 4.924458, 9.6527], [1.599265, 6.463352, 8.443719], [1.066176, 4.308901, 7.0], [6.930148, 4.001122, 9.6527], [5.330883, 5.540016, 8.443719], [4.797794, 3.385565, 7.0], [10.661767, 3.077786, 9.6527], [9.062502, 4.61668, 8.443719], [8.529413, 2.462229, 7.0], [0.533088, 2.15445, 9.6527], [-1.066177, 3.693344, 8.443719], [12.261032, 1.538893, 7.0], [4.264707, 1.231114, 9.6527], [2.665442, 2.770008, 8.443719], [2.132353, 0.615557, 7.0], [7.996325, 0.307778, 9.6527], [6.39706, 1.846672, 8.443719], [-1.066178, 11.695589, 7.0], [4.797794, 11.38781, 9.6527], [10.128679, 0.923336, 8.443719], [2.665441, 10.772253, 7.0], [-5.330884, 10.464474, 9.6527], [0.0, 0.0, 8.443719], [6.397059, 9.848917, 7.0], [-1.423647, 5.172044, 16.741353], [-3.155075, 6.171684, 14.943027], [-1.423647, 5.172044, 13.1447], [2.043646, 5.172044, 16.741353], [0.31, 6.167358, 14.943027], [2.043646, 5.172044, 13.1447], [10.705222, 2.170561, 16.738368], [2.03879, 3.173004, 14.943027], [10.705222, 2.170561, 13.147685], [0.309999, 2.16928, 16.741353], [-1.418791, 3.173004, 14.943027], [0.309999, 2.16928, 13.1447], [5.506501, 5.172044, 16.741353], [3.775074, 6.171684, 14.943027], [5.506501, 5.172044, 13.1447], [8.973794, 5.172044, 16.741353], [7.240148, 6.167358, 14.943027], [8.973794, 5.172044, 13.1447], [3.775074, 2.170561, 16.738368], [8.968939, 3.173004, 14.943027], [3.775074, 2.170561, 13.147685], [7.240148, 2.16928, 16.741353], [5.511357, 3.173004, 14.943027], [7.240148, 2.16928, 13.1447], [-4.888722, 11.173728, 16.741353], [0.31, 0.17, 14.943027], [-4.888722, 11.173728, 13.1447], [-1.421429, 11.173727, 16.741353], [-3.155075, 12.169042, 14.943027], [-1.421429, 11.173727, 13.1447], [7.240148, 8.172245, 16.738368], [-1.426284, 9.174688, 14.943027], [7.240148, 8.172245, 13.147685], [-3.155075, 8.170964, 16.741353], [-4.883866, 9.174688, 14.943027], [-3.155075, 8.170964, 13.1447], [2.041427, 11.173728, 16.741353], [7.240149, 0.17, 14.943027], [2.041427, 11.173728, 13.1447], [5.50872, 11.173727, 16.741353], [3.775074, 12.169042, 14.943027], [5.50872, 11.173727, 13.1447], [0.309999, 8.172245, 16.738368], [5.503864, 9.174688, 14.943027], [0.309999, 8.172245, 13.147685], [3.775073, 8.170964, 16.741353], [2.046283, 9.174688, 14.943027], [3.775073, 8.170964, 13.1447]]}, "relaxed": {"symbols": ["S", "Pt", "Te", "S", "Pt", "Te", "S", "Pt", "Te", "S", "Pt", "Te", "S", "Pt", "Te", "S", "Pt", "Te", "S", "Pt", "Te", "S", "Pt", "Te", "S", "Pt", "Te", "S", "Pt", "Te", "S", "Pt", "Te", "S", "Pt", "Te", "S", "Pt", "Te", "Te", "Mo", "Te", "Te", "W", "Te", "Te", "W", "Te", "Te", "W", "Te", "Te", "Mo", "Te", "Te", "W", "Te", "Te", "W", "Te", "Te", "W", "Te", "Te", "Mo", "Te", "Te", "W", "Te", "Te", "W", "Te", "Te", "W", "Te", "Te", "Mo", "Te", "Te", "W", "Te", "Te", "W", "Te", "Te", "W", "Te"], "cell": [[13.860297, 0.0, 0.0], [-6.930149, 12.003368, 0.0], [0.0, 0.0, 23.687872]], "positions": [[-1.598095, 9.534865, 9.575428], [-3.197618, 11.076906, 8.398925], [-3.733659, 8.922247, 7.005442], [2.130339, 8.620153, 9.574932], [0.533702, 10.155615, 8.401545], [0.000455, 8.002505, 7.007045], [5.857576, 7.691869, 9.571869], [4.260808, 9.232763, 8.398321], [3.733249, 7.079273, 7.00424], [9.594221, 6.771172, 9.572658], [7.993659, 8.308861, 8.396053], [7.462907, 6.154151, 7.0], [-0.523753, 5.855676, 9.568496], [-2.132728, 7.390601, 8.399434], [-2.666765, 5.234162, 7.005306], [3.209352, 4.923249, 9.567753], [1.598063, 6.463648, 8.398662], [1.069188, 4.309992, 7.007054], [6.931108, 4.002684, 9.574076], [5.331462, 5.540596, 8.395686], [4.800384, 3.387627, 7.002551], [10.660329, 3.090897, 9.562746], [9.063031, 4.617611, 8.395397], [8.525603, 2.464519, 7.00296], [0.539596, 2.15277, 9.551231], [-1.065342, 3.696378, 8.395814], [12.258353, 1.540739, 7.00711], [4.268838, 1.2195, 9.565824], [2.668453, 2.768474, 8.395065], [2.13403, 0.613488, 7.007161], [7.98993, 0.311921, 9.571969], [6.397026, 1.844807, 8.397303], [-1.066847, 11.69461, 7.006987], [4.784726, 11.393057, 9.559816], [10.126504, 0.924819, 8.396427], [2.663666, 10.773504, 7.007066], [-5.339894, 10.452101, 9.561232], [-0.001355, -0.0011, 8.39166], [6.395034, 9.844891, 7.004627], [-1.427265, 5.175524, 16.683047], [-3.158726, 6.173114, 14.849382], [-1.433841, 5.167382, 13.02272], [2.044839, 5.176127, 16.682702], [0.305528, 6.168554, 14.85151], [2.033627, 5.17448, 13.02096], [10.702809, 2.169166, 16.679724], [2.037377, 3.177598, 14.85931], [10.70701, 2.158363, 13.031474], [0.310014, 2.168282, 16.687872], [-1.422187, 3.173573, 14.860493], [0.305445, 2.167156, 13.04115], [5.505141, 5.174024, 16.678259], [3.773454, 6.172014, 14.848359], [5.502055, 5.175288, 13.010775], [8.974832, 5.172895, 16.679445], [7.241544, 6.165833, 14.845537], [8.974933, 5.168285, 13.011465], [3.777724, 2.172223, 16.678682], [8.967376, 3.172227, 14.849329], [3.769989, 2.17971, 13.028039], [7.240278, 2.166631, 16.679447], [5.514781, 3.176097, 14.848215], [7.240826, 2.164772, 13.011853], [-4.886853, 11.174044, 16.684508], [0.31279, 0.168986, 14.863981], [-4.88401, 11.185696, 13.029311], [-1.417255, 11.174296, 16.681173], [3.781319, 0.168848, 14.85436], [-1.417535, 11.180112, 13.012211], [7.242154, 8.170917, 16.675618], [-1.425568, 9.178365, 14.847159], [7.247912, 8.175696, 13.019761], [-3.153277, 8.169516, 16.679848], [-4.879086, 9.176769, 14.850884], [-3.152999, 8.172968, 13.012187], [2.03826, 11.172534, 16.681089], [7.242374, 0.168982, 14.848329], [2.045373, 11.168319, 13.014511], [5.510474, 11.171718, 16.685781], [10.706172, 0.158471, 14.856195], [5.521292, 11.171603, 13.031683], [0.309669, 8.173505, 16.675523], [5.505419, 9.170616, 14.852327], [0.306617, 8.171439, 13.014261], [3.77448, 8.168149, 16.680258], [2.047266, 9.172207, 14.848013], [3.777357, 8.167879, 13.012911]]}}, "notes_on_the_results": {"warnings": ["Whatever its alignment is said to be, the junction has next to no gap, by HSE06's or r²SCAN's edges or at the k-points of the strained stack. Electrons can then cross between the sheets, which the stack's coarse k-mesh counts badly, so the dipole, the barriers and the type of alignment are unreliable."]}, "run_times": ["r²SCAN+rVV10 relaxation of a free sheet in VASP, on 8×8 k-points (3 atoms): 341 s on 16 vCPUs (Intel Xeon).", "r²SCAN and HSE06 bands of a free sheet in VASP, on 12×12 k-points (3 atoms): 122 s on 16 vCPUs (AMD EPYC).", "r²SCAN bands of a free sheet with spin–orbit coupling in VASP, on 24×24 k-points (3 atoms): 206 s on 16 vCPUs (Intel Xeon).", "r²SCAN+rVV10 relaxation of a free sheet in VASP, on 5×5 k-points (12 atoms): 1,601 s on 16 vCPUs (AMD EPYC).", "r²SCAN and HSE06 bands of a free sheet in VASP, on 6×6 k-points (12 atoms): 385 s on 60 vCPUs (Intel Xeon).", "r²SCAN bands of a free sheet with spin–orbit coupling in VASP, on 6×6 k-points (12 atoms): 180 s on 60 vCPUs (Intel Xeon).", "r²SCAN+rVV10 search for the stack's spacing in VASP, on 2×2 k-points (87 atoms): 2,377 s on 60 vCPUs (AMD EPYC).", "r²SCAN+rVV10 relaxation of the stack in VASP, on 2×2 k-points (87 atoms): 2,620 s on 60 vCPUs (AMD EPYC).", "r²SCAN+rVV10 energy and dipole of the stack in VASP, on 2×2 k-points (87 atoms): 1,277 s on 60 vCPUs (AMD EPYC).", "r²SCAN+rVV10 energy and dipole of the stack's lower sheet in VASP, on 2×2 k-points (39 atoms): 657 s on 60 vCPUs (AMD EPYC).", "r²SCAN+rVV10 energy and dipole of the stack's upper sheet in VASP, on 2×2 k-points (48 atoms): 757 s on 60 vCPUs (AMD EPYC)."]}